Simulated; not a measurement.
{"material": "amorphous Ta₆₇Ti₁₃Ge₁₂Hf₈ oxide", "nominal_atomic_percent": {"Ge": 3.6, "Hf": 2.4, "O": 70.01, "Ta": 20.09, "Ti": 3.9}, "how_its_cells_were_made": "The learned potential PET-MAD-S 1.6 cooled 6 melts of about 100 atoms (starting temperature 4100 to 4500 K) at 91 to 99 K/ps, with its pressure corrected to DFT's, to 45% of their starting temperature, and then to 300 K in a few ps. VASP, in r²SCAN+rVV10 without spin, then relaxed each glass's atoms and volume at 0 K. Springs kept the hot anions from pairing. So fast a quench leaves more disorder than a real glass has, and the composition may really crystallise or unmix.", "cell": "Number 2 of 6. One cell's values scatter about the glass's.", "atoms_in_the_cell": {"Ge": 3, "Hf": 3, "O": 70, "Ta": 20, "Ti": 4}, "structure": {"method": "A learned potential's quench, last relaxed in r²SCAN+rVV10 by our DFT code.", "cubic_cell_side_angstrom": 10.828, "positions_angstrom": {"Ge": [[6.31, 7.05, 3.29], [3.9, 0.77, 5.24], [0.96, 2.06, 4.76]], "Hf": [[9.59, 9.07, 7.11], [2.85, 2.91, 2.34], [1.21, 9.44, 4.62]], "O": [[5.75, 5.29, 10.56], [4.53, 3.6, 8.63], [8.76, 6.15, 1.06], [7.4, 1.78, 5.48], [7.68, 7.58, 10.19], [4.0, 4.06, 3.64], [5.5, 8.53, 2.85], [10.06, 5.65, 3.4], [10.26, 3.09, 5.19], [8.26, 9.11, 1.78], [5.4, 0.14, 4.65], [6.72, 3.22, 2.08], [0.47, 6.36, 10.58], [4.07, 7.88, 7.0], [5.86, 0.15, 7.18], [8.06, 4.99, 9.79], [0.93, 9.41, 6.81], [8.95, 4.46, 6.91], [6.09, 4.53, 6.63], [7.31, 2.73, 8.03], [2.21, 4.67, 1.37], [5.38, 6.54, 4.74], [10.24, 0.17, 1.59], [8.7, 0.19, 6.96], [3.97, 1.85, 6.61], [2.08, 7.44, 4.86], [1.75, 4.17, 8.28], [1.5, 2.76, 6.36], [3.59, 5.38, 6.22], [8.16, 10.44, 4.07], [0.09, 8.15, 3.07], [3.09, 5.61, 10.04], [9.54, 7.51, 8.36], [2.95, 10.18, 5.75], [2.74, 1.68, 4.15], [0.27, 5.64, 6.31], [4.37, 3.62, 1.03], [0.69, 2.84, 3.04], [5.53, 8.85, 9.08], [5.91, 6.18, 8.29], [4.04, 1.36, 1.66], [10.12, 10.19, 8.89], [2.52, 1.82, 9.29], [3.66, 6.62, 2.61], [2.18, 7.93, 1.03], [4.89, 1.2, 10.15], [1.86, 8.09, 8.88], [7.66, 8.93, 6.29], [7.39, 0.15, 9.42], [0.4, 0.41, 4.67], [0.49, 3.35, 10.79], [9.11, 1.92, 2.85], [4.01, 9.91, 0.59], [8.0, 7.28, 3.57], [7.92, 4.23, 4.33], [6.86, 0.67, 1.46], [10.31, 8.15, 5.41], [4.7, 7.39, 0.51], [1.53, 10.25, 10.57], [3.49, 10.37, 8.64], [1.69, 1.57, 1.11], [6.26, 5.77, 2.07], [9.26, 3.83, 1.5], [10.44, 4.97, 8.91], [10.18, 2.28, 8.01], [1.6, 5.06, 4.14], [9.34, 1.65, 10.57], [2.67, 9.56, 3.17], [6.7, 3.08, 10.51], [10.03, 8.21, 0.29]], "Ta": [[3.78, 8.68, 1.97], [3.33, 5.64, 4.28], [0.36, 6.54, 4.74], [6.27, 4.14, 8.83], [9.5, 3.78, 3.5], [9.32, 7.64, 2.19], [9.11, 0.89, 8.8], [1.02, 8.44, 10.56], [5.96, 7.24, 9.91], [10.51, 2.07, 1.16], [2.72, 9.11, 7.52], [5.62, 10.71, 8.96], [7.12, 10.67, 5.67], [9.42, 6.42, 9.87], [7.56, 3.49, 6.15], [10.81, 3.91, 7.28], [3.9, 5.48, 0.86], [8.43, 0.11, 2.3], [7.42, 4.55, 0.94], [2.97, 0.67, 10.78]], "Ti": [[5.02, 6.33, 6.58], [3.0, 2.79, 7.85], [5.72, 2.07, 1.01], [1.31, 4.77, 10.09]]}}, "density": {"method": "The volume that VASP's r²SCAN+rVV10 gave after the learned potential's quench.", "known_error": "It was 4% from the measured density (root mean square) in 45 oxide glasses and dense films.", "g_per_cm3": 7.43}, "thermal_conductivity": {"method": "Calculated by the harmonic theory of Allen and Feldman, in r²SCAN+rVV10 without spin, by our plane-wave PAW DFT code. That relaxed the cell's atoms again at its volume, to 0.003 eV/Å, and found its force constants by perturbation theory, at 500 eV and Γ. They were interpolated to 4×4×4 wavevectors, with the long-ranged forces of the Born charges. A mode's diffusivity sums its couplings to the others by the heat flux, and we gave that sum's delta function a Gaussian's standard deviation of 1.2 meV, which is four spacings of the lower half of the modes. The modes have Bose–Einstein statistics, and the structure is frozen at every temperature. Anharmonicity, the long free paths of sound waves, any electrons' heat and a film's interfaces are left out.", "known_error": "It usually reads low, and it failed its check on films. For about 55 bulk oxide glasses at room temperature, it gave a median 0.8 of the measured value, and 0.65 to 1.1 for eight in ten. About a quarter of those were measured as diffusivities, which we multiplied by our own heat capacities. For 19 oxide and nitride films the median was 0.8 too, but that range was 0.5 to 1.6, and it predicted the changes between one laboratory's films no better than assuming none. In–Zn and In–Ga–Zn oxides read 0.45 to 0.75, and no oxide of Hf or Zr could be checked. Other temperatures are nearly unchecked, and the cold values can be much lower still, as Si₃N₄'s was at 100 K.", "at_300_k_w_per_m_k": 0.752, "along_x_y_and_z_at_300_k_w_per_m_k": [0.784, 0.733, 0.739], "by_temperature_w_per_m_k": {"100 K": 0.36, "150 K": 0.504, "200 K": 0.612, "250 K": 0.692, "300 K": 0.752, "400 K": 0.83, "500 K": 0.876, "600 K": 0.905}}, "dielectric_response": {"method": "Perturbation theory in r²SCAN+rVV10 by our DFT code, on a shifted 2×2×2 mesh, with the ions' part from the harmonic modes at Γ. One soft mode can dominate that part in a cell.", "known_error": "These weren't themselves checked against measurements. In 356 oxide cells both constants were a median 2% above those of a method in VASP, whose static constant erred by about 25% against measured oxides. That one was 1.6 to 1.8 times too high for five of nine films with much La or Zr, and only 0.4 to 0.6 of the four highest measured constants, those of Nb₂O₅, SrTa₂O₆, LaLuO₃ and a bismuth borate.", "electronic_dielectric_constant": 4.53, "static_dielectric_constant": 18.1, "mean_born_charges_e": {"Ge": 4.12, "Hf": 5.24, "O": -2.45, "Ta": 6.14, "Ti": 5.14}}, "run_times": ["r²SCAN+rVV10 relaxation, perturbation theory with a field and Allen–Feldman sums in our DFT code (100 atoms): 583 s on 16 vCPUs (AMD EPYC)."]}